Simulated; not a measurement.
{"formula": "NbCoGe", "space_group": "Pnma", "property": "Bader charges", "method": {"name": "r²SCAN, with Bader's analysis of the density", "program": "our DFT code", "known_error": "In our tests on over 100 crystals, our DFT code's and VASP's mean charges of an element differed by 0.01 e in the median, and by about 0.3 e at most, in perchlorates, where our DFT code's match a calculation with all the electrons."}, "notes": ["A Bader charge is not an oxidation state: in a salt it's usually smaller, and in an alloy it also counts how the atoms share the space.", "Our own script averages the atoms' charges, and gives any maximum of the density on a bond between two like atoms of a non-metal or metalloid to those atoms.", "Electrons between the atoms, as in an electride, count as an atom's unless the density has a maximum there.", "The remaining notes are on the crystal's structure and ground state.", "A real form can lie above another if it is made at high pressure or temperature. DFT can also misrank two forms, as r²SCAN puts rutile above anatase, and hcp Co above bcc.", "r²SCAN puts the magnetic metals Cr, Fe and Co too low in energy beside many of their compounds, so one that has been made can seem unstable, most of all where that element is among its competing phases."], "caution": "The crystal's structure or ground state is in some doubt; see the notes after the results.", "structure": {"cell": {"a": 6.321, "b": 3.736, "c": 7.104}, "sites": [["Nb", "4c", 0.0196, 0.25, 0.185], ["Co", "4c", 0.1389, 0.25, 0.5632], ["Ge", "4c", 0.2694, 0.25, 0.883]], "relaxed_in": "r²SCAN", "starting_structure": "a calculated one from the Materials Project"}, "values": {"mean_charges_e": {"Nb": 1.16, "Co": -0.39, "Ge": -0.77}, "mean_basin_volumes_Å3": {"Nb": 14.0, "Co": 12.4, "Ge": 15.5}}, "ground_state": {"method": "r²SCAN", "program": "our DFT code", "energy_above_hull_meV_per_atom": 93, "magnetic_order": "antiferromagnetic", "kind_of_order_is_decided_in_this_method": false}, "notes_on_the_results": {"notes": ["The remaining notes are on the crystal's structure and ground state.", "The crystal lies 93 meV per atom above another structure of this formula, one built by analogy with a form of NbCoSn, in space group F-43m.", "The magnetic order is undecided, since the lowest states are too close to rank with confidence. DFT often gives a metal weak moments that the real one lacks, so this one's may not be real."]}, "run_times": {"this_property": ["Our DFT code, r²SCAN single point with Bader charges (24 atoms, 256 k-points, spin-polarised): 1.9 min on 16 vCPUs (AMD EPYC)."]}}